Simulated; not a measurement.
{"formula": "Li2CaZrF8", "space_group": "I-4", "property": "refractive index and optical absorption", "method": {"name": "r²SCAN by independent particles, moved to HSE06's gap, without excitons, local fields, phonons or spin–orbit coupling", "program": "dft", "known_error": "In our tests on 54 crystals with direct gaps over 1.2 eV, it missed the refractive index measured below the gap by 3% on average, while Abbe numbers were about a quarter too high, and absorption near the edge was often only half the measured."}, "notes": ["The onsets rest on HSE06's gap, which is too narrow in such halides, and leave out excitons, which lower a real edge and so take back part of that error. In our tests on five, that gap lay from 1.5 eV under the measured edge of absorption to 0.3 above it.", "Coordinates of k are in the reciprocal axes of the conventional cell.", "The remaining notes are on the crystal's structure and ground state.", "The gap of a halide in r²SCAN is typically 25 to 35% too narrow, by our tests."], "values": {"refractive_index_at_long_wavelengths": 1.49, "electronic_permittivity": 2.23, "refractive_index_at_589_nm": 1.5, "refractive_index_at_589_nm_by_polarisation": {"across c": 1.5, "along c": 1.51}, "birefringence_at_long_wavelengths": 0.01, "birefringence_at_589_nm": 0.011, "abbe_number": 92, "onset_of_direct_absorption_at_1_per_μm_eV": 8.6, "onset_above_band_gap_eV": 0.05, "onset_of_direct_absorption_at_10_per_μm_eV": 8.98, "direct_absorption_at_589_nm_per_μm": 0, "efficiency_of_an_ideal_solar_cell_0.5_μm_thick_by_direct_absorption_percent": 0.0}, "structure": {"cell": {"a": 5.098, "c": 10.529}, "sites": [["Li", "2a", 0, 0, 0], ["Li", "2c", 0, 0.5, 0.25], ["Ca", "2b", 0, 0, 0.5], ["Zr", "2d", 0, 0.5, 0.75], ["F", "8g", 0.1478, 0.2864, 0.9114], ["F", "8g", 0.1831, 0.7849, 0.321]], "relaxed_in": "r²SCAN", "starting_structure": "a calculated one, made by putting other elements into a structure from the Materials Project or the Crystallography Open Database and relaxing it with the learned potential PET-OMat"}, "ground_state": {"method": "r²SCAN", "program": "dft", "energy_above_hull_meV_per_atom": 0, "magnetic_order": "none"}, "notes_on_the_results": {"notes": ["Every transition is moved up by 1.61 eV, which makes the least direct gap 8.59 eV, as in HSE06. The band gap in HSE06 is 8.55 eV, and without phonons nothing is absorbed between the two.", "The transition across r²SCAN's least direct gap, at a point near k = (0.16, 0.29, 1), is weak: its Kane energy 2|p|²/m is 0.02 eV, as a mean over polarisations. The first transition at that point whose mean Kane energy is 1 eV or more lies 2.41 eV higher.", "The polarisations' onsets lie close together: their spread, from where one reaches 1 per μm to where all do, is 0.03 eV.", "Up to 16 eV, the mean ε₂, smoothed by 0.1 eV, has peaks of 4.2 at 12.5 eV and 3.0 at 13.1 eV."]}, "run_times": {"this_property": ["HSE06 single point with band energies (12 atoms, 4×4×4 k-mesh, bands at 2 k-points): 15 s on 16 vCPUs (AMD EPYC).", "r²SCAN single point with independent-particle optics (12 atoms, 128 k-points, 89 bands, k·p interpolation between the k-points): 31 s on 4 vCPUs (AMD EPYC).", "r²SCAN single point with independent-particle optics (12 atoms, 128 k-points, 1 k-point for the optics, 35 empty bands): 11 s on 4 vCPUs (AMD EPYC).", "Together these used 6.8 vCPU-minutes."]}}